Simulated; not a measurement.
{"subject": "AlAs with Cd on 3.12% of the Al sites (6.8×10²⁰ cm⁻³)", "series": ["Dopants on 3.12% of the Al sites of AlAs (6.8×10²⁰ cm⁻³)", "Cd on Al in AlAs"], "host": {"name": "AlAs", "space_group": "F-43m", "conventional_vectors_ang": {"a": [5.679, 0.0, 0.0], "b": [0.0, 0.0, 5.679], "c": [0.0, -5.679, 0.0]}, "about": "Its lattice was relaxed beforehand in our DFT code, with r²SCAN.", "conduction_edge_at": "X", "valence_edge_at": "Γ"}, "cell": {"about": "One neutral dopant in a periodic cell with the undoped lattice, so the dopants form an ordered array, all of them substitutional, with no pairs, clusters or compensating defects. It doesn't show whether so much can be dissolved, or how much of it would be active in a real sample. In particular, one neutral dopant can't form a negative DX centre by taking another's electron.", "formula": "Al31As32Cd", "nearest_dopants_apart_ang": 11.4, "vectors_ang": [[11.357, 0.0, 0.0], [0.0, 11.357, 0.0], [0.0, 0.0, 11.357]]}, "structure": {"method": "r²SCAN in VASP 6.6.1 (our patched build), on a k-mesh of 3×3×3, through Γ, with our own optimiser. PBEsol first relaxed 6 starts with no symmetry in a cell of 64 atoms: the dopant on its site, with its neighbours moved out or in, with a bond broken in either of two ways, and shaken. r²SCAN then relaxed the lowest few there, each with the symmetry that it nearly had, and the best once more with no symmetry and a bond stretched. A form with less symmetry is taken only if it's lower by about 0.03 eV. In r²SCAN, a dopant whose valence differs from the replaced atom's began with a moment, and unless one is given lost it, or was lower without it. A hybrid's own relaxation, which wasn't run, might trap a carrier that this leaves free.", "site": "Al site, beside 4 As", "point_group": "-43m", "keeps_the_site's_symmetry": true, "dopant's_move_ang": 0.0, "bonds_ang": ["As 2.596", "As 2.596", "As 2.596", "As 2.596"], "the_replaced_atom's_bonds_ang": ["As 2.459", "As 2.459", "As 2.459", "As 2.459"], "atoms_near_the_dopant_ang": ["Cd 0.000 0.000 0.000", "As 1.499 -1.499 -1.499", "As 1.499 1.499 1.499", "As -1.499 -1.499 1.499", "As -1.499 1.499 -1.499", "Al 0.011 -2.852 -2.852", "Al -2.852 0.011 -2.852", "Al -2.852 -2.852 0.011", "Al 0.011 2.852 2.852", "Al -0.011 2.852 -2.852", "Al -0.011 -2.852 2.852", "Al 2.852 0.011 2.852", "Al 2.852 -0.011 -2.852", "Al 2.852 2.852 0.011", "Al 2.852 -2.852 -0.011", "Al -2.852 -0.011 2.852", "Al -2.852 2.852 -0.011"]}, "lattice_strain": {"method": "r²SCAN in VASP 6.6.1 (our patched build): the doped cell's stress, less the undoped cell's and corrected for the plane waves' cutoff and the forces left on its atoms, over the host's stiffness. This is the strain that would free the cell, to first order, averaged over the dopant's orientations. It includes the free carriers' own effect. The bands below are at the undoped lattice, and the gap's further change is the undoped host's under this strain, in r²SCAN.", "known_error": "Against measured lattices, for 17 dopants in Si, Ge, diamond, GaAs, GaSb and two oxides, the median error in the strain over the dopants' density was 0.25 Å³, or 9%, with every sign right, which passed our check. In those oxides, Nb's in SrTiO₃ was 1% too large, and Sn's in In₂O₃ 37% too small. It has no layered host.", "mean_linear_strain_percent": 0.211, "linear_strain_over_the_dopants'_density_ang3": 3.09, "gap's_further_change_eV": 0.01}, "bands": {"method": "Each method is a self-consistent run in VASP 6.6.1 (our patched build) on the structure above, with a Gaussian smearing of 0.08 eV and no spin–orbit coupling. Our own script unfolds its orbitals by projecting them on the host's Bloch states. A doped cell's band edge is where most of the weight of the host's edge state has gone, so the dopant's own states may lie in the gap beyond it. Where the dopant splits degenerate states, an edge or valley is the mean of those that fold onto one k-point of the cell. Changes are from the same cell with no dopant, and an edge's own shift is against the mean potential at the cores of the host's atoms beyond the dopant's neighbours. A share on an atom is that of the weight within all the atoms' spheres. Carriers count as free where over half of their orbital (or 35%, if that gives a whole number of them) lies on the host's few states nearest the edge, or nearly all on its nearest dozen, and the edge itself holds some. Two filled orbitals that share one such state evenly count as one. The plane waves reach 330 eV, with the PAW files Al_GW, As_GW and Cd_GW. The undoped host's Fermi surface for that many carriers comes from fine k-meshes of its primitive cell, in the same method, at 0 K, and gives the rigid bands' values. The unfolded band's shift and slope at 4 pairs of k-points then give the values with the dopant, and those with the same carriers in a uniform background in its place. Those points lie away from the array's Bragg planes, on HSE06's surface for the nearest of 0.5, 1, 2 or 3 carriers in the cell. An ordered array also slows an orbital just by mixing in the host's states that it folds nearby, as a random alloy wouldn't. So the slope is divided by that which the same mixture of up to 14 of the nearest would have in the rigid bands. The Fermi level and the edges keep the array's repulsion between those states, except among nearly level ones, whose mean is taken. The optical mass is ne²/ε₀ωp², with ωp unscreened, so a measured plasma edge lies lower by about √ε∞. It has no enhancement by phonons. None of these functionals has the carriers' dynamical screening, which narrows a real doped crystal's gap, and only the hybrid has part of their exchange. The array folds host states near the valence edge onto each other, and the dopant's self-consistent potential mixes them. The scattering potential is the root-mean-square matrix element between those that first become nearly level, about 0.17 eV from the edge and 0.55 Å⁻¹ apart, times the cell's volume. Where a second band is nearly level at the same wavevector, the mean includes the element with it too, which may be zero by symmetry. In the Born approximation the rate of scattering between them goes as its square. It isn't a mobility, and says nothing of scattering between other states. It's left out where the dopant mixes them strongly with further levels.", "known_error": "The masses missed our check against measured plasma energies: for 10 pairs of host and dopant, HSE06's median error was 32%, and the meta-GGAs' 19 to 34%. In HSE06, Mo in In₂O₃ got no mass, and counts as a miss. P in Ge was within 1%, Sn in In₂O₃ about 10% too light, C in GaAs 45% too heavy, and Nb in SrTiO₃ 65% too light. Two labs' masses for Al in ZnO themselves differ by a factor of 1.8. The rise of the absorption edge, or of the Fermi level over the valence edge, missed our check: for 10 donors in oxides and GaN, HSE06's was always above the measured one, by a median of 0.24 eV, or 82%, and the meta-GGAs' by 0.23 to 0.29 eV. It had the right order in 39 of the 41 pairs of one lab's samples that differ by over 0.05 eV. The gap's narrowing by carriers missed our check: for Si in β-Ga₂O₃ and Zn in GaAs, HSE06 gave only about 12% of that inferred from measurements, and the meta-GGAs about 5%. In our tests on F in ZnO and Al in Si, a cutoff of 620 eV with finer grids moved the meta-GGAs' change of gap, Fermi level and mass by at most 1%. For Al in 54 atoms of Si, a finer k-mesh moved HSE06's by 3%, 1% and under 1%. The array's shape matters. For 147 dopants in two shapes of cell, scaled to one concentration, r²SCAN's change of gap differed by a median of 0.012 eV (28% of it), and for one in ten by over 0.04 eV, or more than its own size. Between two shapes of cell, for 120 donors and acceptors in r²SCAN, the dopant's effect on the Fermi level differed by a median of 0.006 eV (2% of its depth), and for one in ten by over 0.04 eV (9%). Its effect on the mass differed by under 4% of the mass for nine in ten.", "HSE06, a screened hybrid": {"k_mesh": "2×2×2, shifted off Γ", "spin": "It was run without spin.", "outcome": "Each dopant gives 1 free hole to the host's valence band, or 6.8×10²⁰ cm⁻³.", "undoped_gap_eV": 2.086, "gap_change_eV": -0.105, "conduction_edge": {"shift_eV": 0.054, "weight_kept_percent": 98, "on_the_dopant_percent": 1.3}, "valence_edge": {"shift_eV": 0.16, "weight_kept_percent": 83, "on_the_dopant_percent": 4.9, "split_between": [{"shift_eV": -0.439, "weight_percent": 15}, {"shift_eV": 0.16, "weight_percent": 83}]}, "free_holes": {"with_the_dopant": {"fermi_level_below_the_valence_edge_eV": 0.126, "fermi_level_below_the_conduction_edge_eV": 2.107, "optical_mass_in_electron_masses": 0.535, "unscreened_plasma_energy_eV": 1.33}, "undoped_in_a_uniform_background": {"gap_change_eV": 0.004, "fermi_level_below_the_valence_edge_eV": 0.153, "optical_mass_in_electron_masses": 0.52, "unscreened_plasma_energy_eV": 1.35}, "undoped_with_rigid_bands": {"fermi_level_below_the_valence_edge_eV": 0.15, "optical_mass_in_electron_masses": 0.523, "unscreened_plasma_energy_eV": 1.34, "states_at_the_fermi_level_per_eV_cm3": 6.7e+21}}, "band_at_the_fermi_surface": {"slope_over_the_undoped_band's": 0.98, "at_each_pair_of_k_points": [0.98, 0.99, 0.98, 0.97], "with_only_the_seven_nearest_put_down_to_the_array": 0.86, "with_the_array's_own_slowing": 0.79, "weight_kept_percent": 69, "on_the_dopant_percent": 6.1, "mostly_in_its_shell": "p", "on_the_replaced_atom_when_undoped_percent": 0.5}, "scattering_potential_for_holes_eV_ang3": 100.0, "notes": ["The mass with the dopant is rough, and may change much with the cell, since the band keeps only 69% of its weight at the sampled k-points."]}, "r²SCAN, a meta-GGA": {"k_mesh": "6×6×6, shifted off Γ", "spin": "It was started with a moment, and lost it.", "outcome": "Each dopant gives 1 free hole to the host's valence band, or 6.8×10²⁰ cm⁻³.", "undoped_gap_eV": 1.807, "gap_change_eV": -0.086, "conduction_edge": {"shift_eV": 0.056, "weight_kept_percent": 98, "on_the_dopant_percent": 1.4}, "valence_edge": {"shift_eV": 0.142, "weight_kept_percent": 82, "on_the_dopant_percent": 5.2, "split_between": [{"shift_eV": -0.409, "weight_percent": 16}, {"shift_eV": 0.142, "weight_percent": 82}]}, "free_holes": {"with_the_dopant": {"fermi_level_below_the_valence_edge_eV": 0.118, "fermi_level_below_the_conduction_edge_eV": 1.84, "optical_mass_in_electron_masses": 0.563, "unscreened_plasma_energy_eV": 1.29}, "undoped_in_a_uniform_background": {"gap_change_eV": 0.025, "fermi_level_below_the_valence_edge_eV": 0.143, "optical_mass_in_electron_masses": 0.545, "unscreened_plasma_energy_eV": 1.31}, "undoped_with_rigid_bands": {"fermi_level_below_the_valence_edge_eV": 0.144, "optical_mass_in_electron_masses": 0.543, "unscreened_plasma_energy_eV": 1.32, "states_at_the_fermi_level_per_eV_cm3": 7e+21}, "rigid_bands'_change_with_spin_orbit_coupling": {"fermi_level's_depth_eV": 0.077, "optical_mass_percent": 26}}, "band_at_the_fermi_surface": {"slope_over_the_undoped_band's": 0.96, "at_each_pair_of_k_points": [0.96, 0.97, 0.96, 0.96], "with_only_the_seven_nearest_put_down_to_the_array": 0.84, "with_the_array's_own_slowing": 0.77, "weight_kept_percent": 68, "on_the_dopant_percent": 6.5, "mostly_in_its_shell": "p", "on_the_replaced_atom_when_undoped_percent": 0.5}, "scattering_potential_for_holes_eV_ang3": 98.0, "notes": ["The mass with the dopant is rough, and may change much with the cell, since the band keeps only 68% of its weight at the sampled k-points."]}, "TASK, a meta-GGA made for band gaps": {"k_mesh": "6×6×6, shifted off Γ", "spin": "It was started with a moment, and lost it.", "outcome": "Each dopant gives 1 free hole to the host's valence band, or 6.8×10²⁰ cm⁻³.", "undoped_gap_eV": 2.451, "gap_change_eV": -0.098, "conduction_edge": {"shift_eV": 0.059, "weight_kept_percent": 98, "on_the_dopant_percent": 1.4}, "valence_edge": {"shift_eV": 0.157, "weight_kept_percent": 81, "on_the_dopant_percent": 5.6, "split_between": [{"shift_eV": -0.413, "weight_percent": 17}, {"shift_eV": 0.157, "weight_percent": 81}]}, "free_holes": {"with_the_dopant": {"fermi_level_below_the_valence_edge_eV": 0.115, "fermi_level_below_the_conduction_edge_eV": 2.467, "optical_mass_in_electron_masses": 0.573, "unscreened_plasma_energy_eV": 1.28}, "undoped_in_a_uniform_background": {"gap_change_eV": 0.028, "fermi_level_below_the_valence_edge_eV": 0.145, "optical_mass_in_electron_masses": 0.548, "unscreened_plasma_energy_eV": 1.31}, "undoped_with_rigid_bands": {"fermi_level_below_the_valence_edge_eV": 0.145, "optical_mass_in_electron_masses": 0.546, "unscreened_plasma_energy_eV": 1.31, "states_at_the_fermi_level_per_eV_cm3": 6.9e+21}}, "band_at_the_fermi_surface": {"slope_over_the_undoped_band's": 0.95, "at_each_pair_of_k_points": [0.95, 0.96, 0.95, 0.95], "with_only_the_seven_nearest_put_down_to_the_array": 0.82, "with_the_array's_own_slowing": 0.75, "weight_kept_percent": 65, "on_the_dopant_percent": 7.0, "mostly_in_its_shell": "p", "on_the_replaced_atom_when_undoped_percent": 0.5}, "scattering_potential_for_holes_eV_ang3": 110.0, "notes": ["The mass with the dopant is rough, and may change much with the cell, since the band keeps only 65% of its weight at the sampled k-points."]}, "LAK, a meta-GGA made for gaps and bonding": {"k_mesh": "6×6×6, shifted off Γ", "spin": "It was started with a moment, and lost it.", "outcome": "Each dopant gives 1 free hole to the host's valence band, or 6.8×10²⁰ cm⁻³.", "undoped_gap_eV": 2.167, "gap_change_eV": -0.111, "conduction_edge": {"shift_eV": 0.052, "weight_kept_percent": 98, "on_the_dopant_percent": 1.3}, "valence_edge": {"shift_eV": 0.163, "weight_kept_percent": 79, "on_the_dopant_percent": 6.1, "split_between": [{"shift_eV": -0.39, "weight_percent": 19}, {"shift_eV": 0.163, "weight_percent": 79}]}, "free_holes": {"with_the_dopant": {"fermi_level_below_the_valence_edge_eV": 0.114, "fermi_level_below_the_conduction_edge_eV": 2.171, "optical_mass_in_electron_masses": 0.586, "unscreened_plasma_energy_eV": 1.27}, "undoped_in_a_uniform_background": {"gap_change_eV": 0.021, "fermi_level_below_the_valence_edge_eV": 0.146, "optical_mass_in_electron_masses": 0.562, "unscreened_plasma_energy_eV": 1.29}, "undoped_with_rigid_bands": {"fermi_level_below_the_valence_edge_eV": 0.146, "optical_mass_in_electron_masses": 0.56, "unscreened_plasma_energy_eV": 1.3, "states_at_the_fermi_level_per_eV_cm3": 6.9e+21}}, "band_at_the_fermi_surface": {"slope_over_the_undoped_band's": 0.95, "at_each_pair_of_k_points": [0.95, 0.96, 0.96, 0.95], "with_only_the_seven_nearest_put_down_to_the_array": 0.8, "with_the_array's_own_slowing": 0.73, "weight_kept_percent": 63, "on_the_dopant_percent": 7.6, "mostly_in_its_shell": "p", "on_the_replaced_atom_when_undoped_percent": 0.6}, "scattering_potential_for_holes_eV_ang3": 110.0, "notes": ["The mass with the dopant is rough, and may change much with the cell, since the band keeps only 63% of its weight at the sampled k-points."]}, "agreement": "The methods agree on the number of free carriers. At the undoped lattice the gap narrows in HSE06, r²SCAN, TASK and LAK. Against the rigid bands', the optical mass changes by no more than 8% in HSE06, r²SCAN, TASK and LAK."}, "run_times": ["PBEsol relaxation of a doped cell in VASP, 6 runs (64 atoms): 192 to 439 s each on 8 vCPUs (AMD EPYC, Intel Xeon).", "r²SCAN relaxation of a doped cell in VASP, 2 runs (64 atoms): 207 to 334 s each on 16 vCPUs (AMD EPYC, Intel Xeon).", "r²SCAN relaxation of a doped cell in VASP (64 atoms): 845 s on 32 vCPUs (AMD EPYC).", "r²SCAN bands of the doped cell in VASP (64 atoms): 656 s on 16 vCPUs (AMD EPYC).", "r²SCAN stress of the doped cell in VASP (64 atoms): 1,916 s on 16 vCPUs (Intel Xeon).", "r²SCAN stress of the undoped cell in VASP (64 atoms): 525 s on 16 vCPUs (AMD EPYC).", "r²SCAN bands of the doped cell in VASP (64 atoms): 706 s on 32 vCPUs (AMD EPYC).", "r²SCAN bands of the undoped cell in VASP (64 atoms): 530 s on 16 vCPUs (AMD EPYC).", "r²SCAN bands of the undoped cell with carriers in a uniform background in VASP (64 atoms): 531 s on 16 vCPUs (AMD EPYC).", "TASK bands of the doped cell in VASP (64 atoms): 595 s on 32 vCPUs (AMD EPYC).", "TASK bands of the undoped cell in VASP (64 atoms): 527 s on 16 vCPUs (Intel Xeon).", "TASK bands of the undoped cell with carriers in a uniform background in VASP (64 atoms): 395 s on 16 vCPUs (Intel Xeon).", "LAK bands of the doped cell in VASP (64 atoms): 646 s on 32 vCPUs (AMD EPYC).", "LAK bands of the undoped cell in VASP (64 atoms): 725 s on 16 vCPUs (AMD EPYC).", "LAK bands of the undoped cell with carriers in a uniform background in VASP (64 atoms): 463 s on 16 vCPUs (AMD EPYC).", "HSE06 bands of the doped cell in VASP (64 atoms): 2,017 s on 32 vCPUs (AMD EPYC).", "HSE06 bands of the undoped cell in VASP (64 atoms): 1,492 s on 32 vCPUs (Intel Xeon).", "HSE06 bands of the undoped cell with carriers in a uniform background in VASP (64 atoms): 995 s on 32 vCPUs (Intel Xeon)."]}